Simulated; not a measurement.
{"material": "amorphous SiO₂/largely crystalline HfO₂ with an oxide layer of 50% Hg and 50% Sc", "family": "dipole layers between amorphous silica and largely crystalline hafnia", "design": {"dopant": "Sc", "codopant": "Hg", "share": 50}, "added_cations_1e14_per_cm2": {"Hg": 3.63, "Sc": 3.63}, "method": "Learned potentials made this structure. NEP89 quenched the two films, and PET-MAD relaxed them, and then, with every mass set to 25 u, melted the middle of the stack at 5000 K, held it at 3200 K for 4.5 ps, cooled it to 1400 K in 9 ps and then to 100 K, and relaxed it. r²SCAN at 500 eV (PAW, Γ point, dipole correction) then relaxed it for up to 12 steps, towards 0.12 eV/Å. Atoms tagged 0 stayed where the potentials put them, and those tagged 2 moved as one body. The undoped stacks' and crystalline oxides' values were calculated beforehand in the DFT code, with the same PAW files. A threshold shift is the vacuum step of a blank, which is the same stack with a layer of HfO₂, less this stack's.", "check_against_measurements": "This method missed its check: for six elements, differences between mean shifts were 0.32 V off, where 0.25 was allowed and predicting no change gives 0.44. That supports a large change's direction, and not its size. The other quantities are unchecked. No measured shift was compared for Hg. Measured with Sc alone, in other stacks: −0.05 V for a whole film of its oxide, with fixed charge taken out (Adachi et al., ECS Transactions 11(4), 157, 2007).", "limits": "There is no silicon channel, gate metal or fixed charge, and the layer was put at the interface by hand. The potentials have no explicit long-range electrostatics. PET-MAD's energies favour large dipoles more than r²SCAN's do, so it probably exaggerates differences between layers. The slab's free faces can set its gap. The melt's height is fixed by an assumed volume for each oxide, which the added thickness mostly repeats.", "note": "This is one small glass. Its step scatters from glass to glass by 0.6 to 1.2 V, depending on the layer, so only the mean of many is a prediction. A state's shares are as the DFT code divides it among the atoms, and another division would give other shares.", "zero_of_the_shifts": "The blank only adds HfO₂ to HfO₂, which should shift nothing, yet its vacuum step lies 0.26 ± 0.05 V from that of the stack with no layer, for an unknown cause. So the zero of these shifts is unsure by about that much, and those from the blank were mostly more negative than the measured ones.", "r2SCAN": {"vacuum_step_hafnia_less_silica_eV": -2.902, "slab_gap_eV": 1.73, "highest_filled_state_shares": {"O": 0.9, "Si": 0.03, "Hf": 0.0, "Sc": 0.01, "Hg": 0.06}, "lowest_empty_state_shares": {"O": 0.46, "Si": 0.0, "Hf": 0.05, "Sc": 0.01, "Hg": 0.47}, "threshold_shift_V": 1.044, "largest_force_left_eV_per_angstrom": 0.837, "dopants": {"Hg": {"effective_coordination_number": 2.56, "oxygen_bond_angstrom": 2.106, "share_of_its_oxygens_on_Si": 0.2, "share_of_its_oxygens_on_Hf": 0.7}, "Sc": {"effective_coordination_number": 4.91, "oxygen_bond_angstrom": 2.066, "share_of_its_oxygens_on_Si": 0.32, "share_of_its_oxygens_on_Hf": 0.68}}, "Si_O_Si_bridges": 41, "oxygens_on_one_Si": 14, "O_O_bonds": 0}, "structure_from_the_learned_potentials": {"cell_angstrom": [10.5, 10.5, 29.0], "elements": "O O Si O Si O O O O O Si Si O O O O O O O Si O O Si O O O O O Si O O O O Si O Si O Si O O Si O O O Si O O O Si O Si Si Si Si Si O O O O O O O O O Si Si Si Si O Si O Si Hf O O O Hf Hf O O O O O O Hf Hf O O O O O O O O O O O O O O O Hf Hf O O Hf Hf O O Hf Hf O O O Hf O O Hf Hf Hf O Hf O O O O O Hf O O Hf Hf O Hf O O O O Hf Hf O O Hf Hf Sc O O Sc O Hg O O Sc O Hg O O O Hg Hg Sc O", "tags": "000100110111100000111011001101010000010101100100101111111100111110000000112212212121222121111221222222112111122221221122112121122211211112121112111111111111111111", "positions_angstrom": [[3.497, 2.172, 6.254], [4.709, 10.22, 8.581], [0.591, 2.062, 8.616], [7.403, 2.537, 9.297], [2.102, 1.363, 6.264], [1.678, 7.81, 5.156], [0.919, 2.325, 10.175], [3.015, 3.881, 10.942], [9.574, 1.588, 8.272], [8.767, 0.506, 10.459], [6.88, 3.992, 9.74], [9.128, 5.415, 11.549], [5.584, 3.831, 10.692], [1.025, 2.388, 5.599], [9.637, 4.157, 6.347], [4.038, 8.484, 5.808], [7.383, 0.137, 8.223], [5.687, 0.768, 6.414], [4.685, 8.581, 10.586], [4.36, 4.72, 11.28], [10.049, 6.157, 10.395], [10.448, 8.305, 8.889], [4.668, 1.011, 9.586], [8.012, 4.658, 10.641], [1.365, 6.654, 7.537], [8.922, 6.267, 7.968], [8.13, 7.877, 10.038], [2.335, 7.807, 9.806], [2.509, 8.99, 5.914], [6.717, 8.846, 12.105], [2.26, 10.498, 5.389], [3.286, 1.297, 10.332], [4.19, 7.248, 8.185], [8.236, 1.189, 9.091], [9.948, 6.637, 5.622], [6.011, 10.142, 7.556], [7.526, 5.428, 5.927], [3.918, 7.452, 9.767], [5.747, 3.474, 6.329], [2.746, 9.908, 17.86], [4.978, 2.168, 6.869], [8.329, 6.638, 12.339], [9.942, 4.455, 12.513], [4.911, 2.234, 8.512], [9.001, 5.64, 6.476], [7.705, 7.426, 16.99], [5.216, 6.1, 6.289], [1.629, 1.094, 7.813], [3.859, 9.01, 17.042], [0.963, 3.523, 7.976], [9.943, 9.999, 16.177], [9.375, 7.135, 9.28], [5.392, 9.631, 11.615], [2.323, 2.418, 11.021], [8.094, 8.111, 11.677], [4.275, 6.051, 10.398], [4.606, 5.212, 12.8], [0.78, 10.249, 11.149], [6.573, 4.87, 8.382], [2.074, 9.091, 7.467], [5.986, 7.477, 14.915], [5.713, 0.516, 10.746], [3.089, 7.771, 16.365], [4.428, 9.959, 12.846], [9.783, 0.051, 11.688], [6.244, 4.941, 6.775], [4.938, 7.596, 6.817], [1.471, 7.997, 8.462], [6.199, 8.6, 7.089], [1.042, 6.544, 5.938], [1.518, 5.007, 5.654], [0.704, 3.779, 6.374], [1.084, 1.061, 18.142], [4.637, 2.664, 19.888], [6.29, 6.459, 22.028], [9.79, 3.936, 21.838], [6.255, 3.777, 19.618], [8.039, 5.344, 22.32], [8.035, 9.223, 23.774], [8.005, 10.465, 20.121], [6.289, 3.935, 21.837], [7.776, 7.943, 19.786], [2.789, 6.458, 22.03], [9.719, 1.152, 12.849], [4.538, 5.345, 22.32], [1.038, 0.096, 22.306], [8.042, 6.784, 23.841], [1.044, 2.336, 19.942], [9.788, 1.216, 22.02], [2.618, 2.177, 17.978], [0.069, 8.714, 15.449], [6.406, 5.47, 18.184], [4.606, 5.238, 20.126], [4.536, 9.224, 23.778], [4.539, 6.783, 23.844], [8.007, 5.137, 20.256], [6.286, 9.187, 21.825], [4.537, 3.97, 23.79], [9.789, 6.461, 22.018], [4.537, 1.528, 23.835], [9.789, 9.19, 21.823], [6.29, 7.934, 23.411], [6.282, 9.278, 19.574], [6.772, 10.174, 17.898], [2.789, 9.185, 21.824], [1.458, 7.307, 15.238], [9.874, 3.522, 19.777], [1.031, 10.06, 19.968], [4.655, 5.537, 16.079], [1.038, 5.344, 22.319], [9.789, 7.932, 23.406], [1.04, 3.97, 23.791], [1.038, 1.528, 23.837], [8.007, 2.585, 20.015], [2.789, 7.933, 23.411], [2.788, 1.211, 22.019], [7.71, 4.582, 15.391], [4.168, 6.547, 14.206], [9.789, 2.677, 23.418], [6.288, 2.677, 23.417], [6.612, 2.665, 17.911], [6.592, 5.922, 16.109], [8.037, 3.97, 23.793], [2.769, 7.846, 13.688], [2.787, 3.934, 21.835], [4.53, 10.103, 20.212], [0.999, 4.916, 20.217], [4.537, 0.095, 22.305], [1.034, 6.783, 23.841], [6.288, 1.211, 22.022], [8.345, 6.323, 18.666], [2.827, 3.423, 19.634], [8.038, 1.528, 23.839], [2.836, 9.07, 19.732], [0.808, 3.161, 15.105], [9.672, 4.84, 18.269], [2.577, 7.249, 19.185], [1.037, 9.223, 23.777], [9.604, 9.082, 19.699], [8.038, 0.098, 22.305], [2.022, 2.149, 12.56], [9.776, 2.113, 18.146], [7.928, 1.359, 18.381], [2.788, 2.677, 23.415], [0.262, 2.754, 13.227], [9.707, 9.904, 17.892], [10.147, 7.339, 19.071], [4.211, 6.099, 18.342], [4.843, 9.83, 16.074], [4.202, 1.433, 15.753], [0.59, 0.638, 16.235], [9.244, 9.092, 12.209], [1.063, 5.96, 18.418], [8.417, 10.268, 15.696], [2.413, 9.851, 12.282], [2.763, 4.8, 18.151], [2.436, 5.587, 14.628], [4.799, 8.302, 18.273], [2.986, 3.654, 15.403], [9.645, 4.153, 15.586], [6.871, 9.09, 16.033], [0.606, 6.143, 16.524]]}, "structure_after_r2SCAN": {"cell_angstrom": [10.5, 10.5, 29.0], "elements": "O O Si O Si O O O O O Si Si O O O O O O O Si O O Si O O O O O Si O O O O Si O Si O Si O O Si O O O Si O O O Si O Si Si Si Si Si O O O O O O O O O Si Si Si Si O Si O Si Hf O O O Hf Hf O O O O O O Hf Hf O O O O O O O O O O O O O O O Hf Hf O O Hf Hf O O Hf Hf O O O Hf O O Hf Hf Hf O Hf O O O O O Hf O O Hf Hf O Hf O O O O Hf Hf O O Hf Hf Sc O O Sc O Hg O O Sc O Hg O O O Hg Hg Sc O", "tags": "000100110111100000111011001101010000010101100100101111111100111110000000112212212121222121111221222222112111122221221122112121122211211112121112111111111111111111", "positions_angstrom": [[3.497, 2.172, 6.254], [4.709, 10.22, 8.581], [0.591, 2.062, 8.616], [7.419, 2.536, 9.415], [2.102, 1.363, 6.264], [1.678, 7.81, 5.156], [0.823, 2.301, 10.202], [2.901, 3.846, 10.648], [9.574, 1.588, 8.272], [8.749, 0.399, 10.4], [6.795, 3.989, 9.74], [9.016, 5.435, 11.5], [5.492, 3.807, 10.7], [1.025, 2.388, 5.599], [9.637, 4.157, 6.347], [4.038, 8.484, 5.808], [7.383, 0.137, 8.223], [5.687, 0.768, 6.414], [4.747, 8.54, 10.545], [4.192, 4.65, 11.174], [10.014, 6.126, 10.394], [10.448, 8.305, 8.889], [4.641, 0.997, 9.584], [7.818, 4.815, 10.64], [1.365, 6.654, 7.537], [8.922, 6.267, 7.968], [8.123, 7.854, 10.056], [2.338, 7.822, 9.814], [2.509, 8.99, 5.914], [6.732, 8.852, 12.142], [2.26, 10.498, 5.389], [3.227, 1.259, 10.292], [4.19, 7.248, 8.185], [8.236, 1.189, 9.091], [9.948, 6.637, 5.622], [6.011, 10.142, 7.556], [7.526, 5.428, 5.927], [3.915, 7.447, 9.748], [5.747, 3.474, 6.329], [1.491, 9.219, 17.555], [4.978, 2.168, 6.869], [8.391, 6.682, 12.409], [9.671, 4.385, 12.483], [4.911, 2.234, 8.512], [9.001, 5.64, 6.476], [6.427, 6.82, 16.719], [5.216, 6.1, 6.289], [1.629, 1.094, 7.813], [2.634, 8.395, 16.676], [0.963, 3.523, 7.976], [8.706, 9.427, 15.891], [9.373, 7.133, 9.267], [5.367, 9.565, 11.628], [2.277, 2.393, 10.953], [8.102, 8.13, 11.676], [4.233, 6.059, 10.436], [4.073, 4.988, 12.753], [0.79, 10.287, 11.138], [6.573, 4.87, 8.382], [2.074, 9.091, 7.467], [4.794, 6.989, 14.72], [5.608, 0.497, 10.825], [1.896, 7.207, 15.903], [4.378, 9.692, 12.894], [9.772, 0.012, 11.615], [6.244, 4.941, 6.775], [4.938, 7.596, 6.817], [1.471, 7.997, 8.462], [6.199, 8.6, 7.089], [1.042, 6.544, 5.938], [1.518, 5.007, 5.654], [0.704, 3.779, 6.374], [-0.111, 0.291, 17.838], [3.466, 2.007, 19.38], [5.109, 5.688, 21.68], [8.609, 3.165, 21.49], [5.109, 3.115, 19.268], [6.858, 4.572, 21.972], [6.854, 8.452, 23.426], [6.831, 9.726, 19.763], [5.108, 3.163, 21.488], [6.602, 7.183, 19.453], [1.608, 5.687, 21.682], [9.567, 1.137, 12.738], [3.358, 4.573, 21.972], [-0.143, -0.675, 21.958], [6.861, 6.013, 23.492], [-0.097, 1.644, 19.541], [8.607, 0.444, 21.672], [1.467, 1.47, 17.615], [-1.342, 8.088, 15.176], [5.217, 4.747, 17.819], [3.443, 4.541, 19.802], [3.356, 8.452, 23.43], [3.358, 6.012, 23.495], [6.872, 4.388, 19.87], [5.105, 8.416, 21.477], [3.356, 3.199, 23.441], [8.608, 5.69, 21.67], [3.356, 0.757, 23.487], [8.608, 8.418, 21.475], [5.109, 7.162, 23.063], [5.099, 8.505, 19.252], [5.534, 9.47, 17.616], [1.608, 8.413, 21.476], [0.205, 6.844, 14.618], [8.682, 2.844, 19.386], [-0.154, 9.337, 19.665], [3.447, 4.913, 15.784], [-0.143, 4.573, 21.971], [8.608, 7.16, 23.057], [-0.141, 3.199, 23.443], [-0.143, 0.756, 23.489], [6.783, 1.872, 19.495], [1.608, 7.162, 23.063], [1.607, 0.439, 21.671], [6.945, 4.232, 15.369], [2.988, 6.24, 13.897], [8.608, 1.906, 23.07], [5.107, 1.905, 23.069], [5.44, 1.883, 17.379], [5.452, 5.35, 15.729], [6.856, 3.198, 23.445], [1.734, 7.669, 13.418], [1.606, 3.163, 21.487], [3.358, 9.391, 19.87], [-0.152, 4.195, 19.856], [3.356, -0.677, 21.956], [-0.147, 6.011, 23.492], [5.107, 0.44, 21.674], [7.171, 5.621, 18.258], [1.602, 2.809, 19.364], [6.857, 0.756, 23.491], [1.668, 8.349, 19.392], [0.103, 2.546, 14.979], [8.57, 4.171, 17.881], [1.403, 6.524, 18.881], [-0.144, 8.451, 23.429], [8.418, 8.338, 19.392], [6.857, -0.674, 21.957], [2.02, 2.236, 12.523], [8.64, 1.422, 17.808], [6.841, 0.53, 17.93], [1.608, 1.905, 23.066], [0.131, 2.7, 12.939], [8.549, 9.303, 17.636], [8.958, 6.644, 18.669], [3.055, 5.459, 18.038], [3.626, 9.351, 15.881], [3.441, 1.257, 17.046], [-0.573, -0.022, 15.939], [9.294, 9.061, 12.196], [-0.111, 5.329, 18.0], [7.177, 9.935, 15.652], [2.41, 9.835, 12.246], [1.616, 4.112, 17.838], [1.304, 5.231, 13.992], [3.547, 7.622, 17.937], [1.874, 3.502, 15.46], [8.818, 3.508, 15.267], [5.562, 8.62, 15.668], [-0.328, 5.633, 16.098]]}, "run_times": ["melt and quench of 2 cells with the learned potential PET-MAD, 64 runs (162 atoms): 2,800 to 8,957 s each on 4 vCPUs (AMD EPYC, Intel Xeon).", "r²SCAN relaxation, 122 runs (162 atoms): 133 to 1,452 s each on 16 vCPUs (AMD EPYC, Intel Xeon).", "HSE06 single point, 2 runs (162 atoms): 422 to 810 s each on 16 vCPUs (AMD EPYC, Intel Xeon)."]}